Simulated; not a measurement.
{"formula": "MnTiO3", "space_group": "R-3", "property": "the optical frequencies, with the atoms that move in each", "method": {"name": "lattice dynamics at Γ, starting from the crystal as relaxed in rev-vdW-DF2", "program": "VASP 6.6.1", "run_in": "rev-vdW-DF2", "as_run": ["VASP calculated the vibrations at Γ from displacements in rev-vdW-DF2, for the relaxed crystal, in its magnetic order."], "in_general": "The harmonic frequencies at the zone centre of the primitive cell are calculated in the ground state's own method and magnetic order, for a metal or an insulator. They leave out the longitudinal shift, anharmonicity and the rest of the zone, so they can't show that a crystal is stable. Against 15 or more crystals' measurements, r²SCAN's and HSE06's highest frequency was typically 2 or 3% off, more if soft. Our DFT code gives the force constants, or VASP the forces on displaced atoms, from which our own scripts take them. The scripts impose the crystal's symmetry and the acoustic sum rule, and find the modes."}, "notes": ["VASP calculated the vibrations at Γ from displacements in rev-vdW-DF2, for the relaxed crystal, in its magnetic order."], "structure": {"cell": {"a": 5.109, "c": 14.185}, "sites": [["Mn", "6c", 0, 0, 0.1429], ["Ti", "6c", 0, 0, 0.3531], ["O", "18f", 0.0158, 0.3712, 0.9215]], "relaxed_in": "rev-vdW-DF2", "starting_structure": "a measured one from the Crystallography Open Database"}, "values": {"lowest_optical_vibration_at_Γ_in_cm⁻¹": 158, "highest_vibration_at_Γ_without_the_longitudinal_shift_in_cm⁻¹": 628}, "notes_on_the_results": {"notes": ["Optical vibrations at Γ in cm⁻¹, each with the element that has the largest share of its kinetic energy: 158 (89% Mn), 182 (×2, 91% Mn), 205 (×2, 57% Mn), 211 (52% Mn), 230 (88% Ti), 253 (×2, 93% O), 276 (×2, 73% O), 317 (×2, 54% Ti), 349 (71% O), 352 (99% O), 389 (×2, 92% O), 442 (×2, 72% O), 452 (57% O), 457 (98% O), 491 (×2, 86% O), 571 (×2, 86% O), 607 (99% O), 628 (95% O). In a polar crystal these are the transverse frequencies.", "Each element's frequency in cm⁻¹, if one of its atoms moved in every primitive cell, all in step, with the other atoms held, as a root mean square over sites and directions: Mn 189, Ti 324 and O 419. The root mean square of all the frequencies at Γ, with the three acoustic ones as zero, is 365 cm⁻¹."]}, "run_times": {"this_calculation": ["VASP, rev-vdW-DF2 forces in one displaced cell for Γ phonons, 10 runs (10 atoms, 6×6×6 k-mesh, spin-polarised): 5.2 to 8.4 min each on 16 vCPUs, summing to 65 min."]}}